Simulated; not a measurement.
{"step": "AlH(CH2CHCH2)* → Al(CH2CHCH2)* + H*", "face": "IrAl(110)", "about": "Part of a network of reactions for the thermal atomic layer deposition of IrAl on itself. The slab was cut from the crystal at rev-vdW-DF2's lattice (a = 3.006 Å), and is 6.5 Å thick, with its lowest 50% of atoms held and Al and Ir outermost. In rev-vdW-DF2 it had the lowest surface energy, by only 1 to 3%, of 8 endings of 5 low-index faces that aren't polar, each in its smallest cell, at chemical potentials midway between those of the film's equilibria with its two neighbouring solids. In rev-vdW-DF2's tests of this slab with Cl, CO and an adatom, a finer k-mesh than the energies' moved an energy of adsorption by up to 0.04 eV (2.2%), a wider cell (where the site was the same) by 0.02 eV (1.0%), and more held layers by 0.08 eV (4.1%), where the percentages are of those energies' mean size.", "method": "Plane-wave PAW DFT in our DFT code. rev-vdW-DF2 made the structures and vibrations, from starts that learned potentials proposed, and r²SCAN+rVV10, optB88-vdW and RPBE are single points on those structures. optB88-vdW is close kin to rev-vdW-DF2, so their agreement shows little, and RPBE has no dispersion, so it binds large fragments too weakly. A star marks what is adsorbed. Each fragment is alone in its cell on a clean face, where a film that grows is crowded and rough. Energies are electronic, with no zero-point energy unless they say so. The slab is Al32Ir32, with its lowest 32 atoms held, in a cell of 1.02 nm² by 25 Å, with a dipole correction. Its k-mesh is 2×2 shifted for structures and 3×3 for energies, which are extrapolated from a Gaussian smearing of 0.2 eV. Each energy had a search for lower electronic states. rev-vdW-DF2's also tested for a magnet, and the other methods have spin only where it found one. Wavenumbers are with the slab held still, so by the reduced mass the stretch of a bond to one of its atoms is too low, by up to about half where that atom is much the lighter. Reactants and products are each at their lowest found, and apart, from runs that aren't among those timed here. Atoms count as bonded within 1.22 times the sum of their covalent radii plus 0.1 Å, and hollows of different stacking aren't told apart.", "search": "The learned potential PET-MAD began 18 scans and 40 guesses with the bonds half made, and refined the lowest, which it also tried at 24 other places. Another learned potential climbed from 32 copies of the lowest tops. DFT tried 4 of the lowest paths, and a lower one may exist. Moves between sites and conformers are taken to be faster than the step. One calculator jumped between all these structures, which is the likely cause of any warning on its trajectory's energy.", "known_errors": ["Against 15 barriers of small molecules on Ru, Rh, Ir and NiAl, derived from measurements (three are those of functionals that match molecular beams, one of them RPBE), the mean absolute error was 0.41 eV (46% of the mean size) in rev-vdW-DF2, 0.50 (55%) in r²SCAN+rVV10, 0.35 (39%) in optB88-vdW and 0.16 (18%) in RPBE. On average rev-vdW-DF2 put the 7 from the gas 0.56 eV (77%) too low, the 5 splittings on the surface 0.29 eV (31%) too low and the 3 recombinations 0.28 eV (22%) too high. In rev-vdW-DF2, 29 differences between them of over 0.2 eV (0.87 on average) were 58% off, and 86% had the right sign. So rev-vdW-DF2 missed our pass mark (0.2 eV and 25%, with differences under 50% off and 85% right in sign). RPBE met it. Trends between faces are barely tested. No measured case had a halogen, a precursor or a large ligand, or was on Mo or a silicide.", "In all 26 whole reactions that were checked against tabulated enthalpies (of metal halides, carbonyls and RuO₄), all four methods put the way from the gaseous precursor to the film too far uphill, by a mean 1.6 to 1.9 eV a molecule (47% to 57% of the mean size). Their spread doesn't show this error, and how it's shared among the steps is unknown.", "A random 162 steps were searched again on PET-MAD alone, about three times as hard and from another seed. In rev-vdW-DF2 its top was over 0.1 eV lower (about 14% of a typical barrier) in 24, and that much higher in 11. Only 10 of the lower ones were converged saddles that lead to the products, and those were at most 0.5 eV lower.", "As a test of the program alone, VASP made r²SCAN+rVV10 single points on the same structures for 1099 steps of smaller fragments without spin. Its barriers differed from our DFT code's by a mean 0.004 eV (0.6% of their mean size), and by at most 0.03."], "outcome": "The top is a saddle that was converged on DFT's forces, with a negative curvature along its mode. DFT relaxations from its two sides gave the structures before and after it. Those could stop at 0.05 eV/Å, so either may be a shelf and no true minimum.", "top_above_the_reactants_eV": {"rev-vdW-DF2": 0.16, "r²SCAN+rVV10": 0.17, "optB88-vdW": 0.18, "RPBE": 0.16, "range": "0.02 eV, 12% of their mean size (0.02 eV without RPBE)"}, "reaction_energy_eV": {"rev-vdW-DF2": -0.16, "r²SCAN+rVV10": -0.13, "optB88-vdW": -0.17, "RPBE": -0.16, "range": "0.04 eV, 26% of their mean size (0.04 eV without RPBE)", "signs": "agree"}, "rates": {"about": "By transition-state theory, at kT/h over the highest in free energy of the top and the two sides, with no tunnelling, diffusion or count of equivalent paths. Where two fragments meet, a constant is per site, and is to be multiplied by both coverages. The adsorbate's atoms vibrate harmonically on a rigid slab, with imaginary modes and those under 50 cm⁻¹ raised to that, which understates the entropy of what is loosely bound.", "°C": [200, 300, 400], "forward": {"rev-vdW-DF2_zero_point_change_to_the_top_eV": -0.05, "rev-vdW-DF2_prefactor_over_the_top_at_300_°C_per_s": "6.7e+12", "log10_rate_constant_per_s": {"rev-vdW-DF2": [11.7, 11.9, 12.1], "r²SCAN+rVV10": [11.5, 11.8, 12.0], "optB88-vdW": [11.5, 11.7, 11.9], "RPBE": [11.6, 11.9, 12.0], "range": [0.2, 0.2, 0.2], "range_without_RPBE": [0.2, 0.2, 0.2]}}, "backward": {"rev-vdW-DF2_zero_point_change_to_the_top_eV": -0.04, "rev-vdW-DF2_prefactor_over_the_top_at_300_°C_per_s": "3.1e+12", "log10_rate_constant_per_s": {"rev-vdW-DF2": [9.5, 10.0, 10.4], "r²SCAN+rVV10": [9.7, 10.2, 10.5], "optB88-vdW": [9.2, 9.8, 10.2], "RPBE": [9.4, 10.0, 10.4], "range": [0.5, 0.4, 0.3], "range_without_RPBE": [0.5, 0.4, 0.3]}}}, "in_rev-vdW-DF2": {"apart": {"AlH(CH2CHCH2)*": "Al to 1 Al and 2 Ir; C to 1 Ir (×2); H to 1 Ir", "Al(CH2CHCH2)*": "Al to 1 Al and 2 Ir; C to 1 Ir (×2)", "H*": "H to 1 Ir"}, "along_the_path": {"before": {"eV_against_the_top_on_the_structures_mesh": -0.17, "parting_Al1–H10_Å": 2.0, "bonded": "Al to 1 Al and 2 Ir; C to 1 Ir (×2); H to 1 Ir"}, "top": {"eV_against_the_top_on_the_structures_mesh": 0.0, "parting_Al1–H10_Å": 2.87, "bonded": "Al to 1 Al and 2 Ir; C to 1 Ir (×2); H to 1 Ir"}, "after": {"eV_against_the_top_on_the_structures_mesh": 0.0, "parting_Al1–H10_Å": 3.05, "bonded": "Al to 1 Al and 2 Ir; C to 1 Ir (×2); H to 2 Ir"}}, "at_the_top": {"bonds_to_the_slab_Å": {"Al1–Ir(s)": [2.46, 2.47], "Al1–Al(s)": [2.62], "C5–Ir(s)": [2.33], "C7–Ir(s)": [2.19], "H10–Ir(s)": [1.72]}, "own_bonds_Å": {"Al1–C2": 2.04, "C2–C5": 1.52, "C5–C7": 1.43}, "bader_charge_e": 0.76, "bader_charges_e": {"Al1": 1.77, "C2": -0.64, "C5": -0.1, "C7": -0.12}, "work_function_eV": {"clean": 5.22, "with_it": 4.26}, "d_band_centre_of_the_bonded_atoms_when_clean_eV": -1.69, "largest_move_of_a_slab_atom_Å": 0.31, "wavenumbers_cm-1": "339i 116 137 146 203 239 305 340 363 449 465 578 602 781 872 933 985 1028 1058 1155 1186 1317 1364 1419 1535 2893 2944 2965 2990 3068", "structure_Å": "Al1 0.00 0.00 1.74; C2 -1.23 1.32 2.70; H3 -0.90 1.46 3.75; H4 -2.23 0.84 2.74; C5 -1.34 2.71 2.10; H6 -0.43 3.31 2.26; C7 -2.55 3.48 2.12; H8 -2.48 4.53 2.43; H9 -3.45 2.97 2.47; H10 1.73 2.15 0.98; Al(s) -1.42 0.85 -0.29; Ir(s) 1.35 0.89 -0.12; Ir(s) -0.43 -1.55 -0.12; Ir(s) -2.15 3.26 -0.02"}}, "run_times": ["a search for a fragment's poses with the learned potential PET-MAD (74 atoms): 395 s on 16 vCPUs (AMD EPYC).", "a search for a step's saddles with the learned potential PET-MAD (74 atoms): 1,194 s on 16 vCPUs (Intel Xeon).", "rev-vdW-DF2 search for a saddle and its ends in our DFT code, with the learned potential PET-MAD choosing the steps, 4 runs (74 atoms): 288 to 604 s each on 16 vCPUs (AMD EPYC, Intel Xeon).", "rev-vdW-DF2 relaxation of a slab in our DFT code (64 atoms): 18 s on 16 vCPUs (AMD EPYC).", "rev-vdW-DF2 single point on a slab in our DFT code, with a search for lower electronic states, 3 runs (64 to 74 atoms): 13 to 530 s each on 16 vCPUs (AMD EPYC, Intel Xeon).", "r²SCAN+rVV10 single point on a slab in our DFT code, with a search for lower electronic states, 2 runs (64 to 74 atoms): 79 to 121 s each on 16 vCPUs (AMD EPYC).", "optB88-vdW single point on a slab in our DFT code, with a search for lower electronic states, 2 runs (64 to 74 atoms): 30 to 34 s each on 16 vCPUs (AMD EPYC).", "RPBE single point on a slab in our DFT code, with a search for lower electronic states, 2 runs (64 to 74 atoms): 19 to 65 s each on 16 vCPUs (AMD EPYC, Intel Xeon).", "searches for saddles and their ends with a learned potential, and not DFT (74 atoms): 8 s on one shared H100.", "rev-vdW-DF2 force constants of an adsorbate by finite differences in our DFT code, 2 runs (74 atoms): 309 to 475 s each on 16 vCPUs (AMD EPYC, Intel Xeon)."]}